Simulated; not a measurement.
{"formula": "HgNO2", "space_group": "P2_1/c", "property": "lattice thermal conductivity", "of": {"temperature_K": 600}, "method": {"name": "the phonons' Boltzmann equation by relaxation times, with three-phonon and isotope scattering, and wave-like tunnelling between branches, on forces from r²SCAN+rVV10", "program": "The DFT code and phono3py 4.13, with our own scripts for the force constants", "known_error": "In our tests near 300 K, some in PBEsol, crystals that were too anharmonic for this method or had imaginary modes came out at 0.3 to 4 times the measured value."}, "notes": ["The crystal is taken as perfectly ordered, and any mixing of its elements on one kind of site, as in a solid solution, would usually lower the conductivity, and greatly if their masses differ widely.", "Wavevectors q are in the reciprocal axes of the conventional cell.", "The values leave out spin–orbit coupling.", "The remaining notes are on the crystal's structure and ground state.", "In a crystal of molecules, the gap in r²SCAN+rVV10 was typically 35 to 45% narrower than by G₀W₀ in our tests."], "caution": "Some of these results are doubtful; see the notes after them.", "values": {"conductivity_W_per_m_K": null}, "structure": {"cell": {"a": 4.144, "b": 10.736, "c": 6.094, "beta": 108.64}, "sites": [["Hg", "4e", 0.1505, 0.0844, 0.1447], ["N", "4e", 0.3143, 0.711, -0.0022], ["O", "4e", 0.2302, 0.6064, 0.0411], ["O", "4e", 0.3845, 0.2434, 0.3884]], "relaxed_in": "r²SCAN+rVV10", "starting_structure": "a calculated one from the Materials Project"}, "ground_state": {"method": "r²SCAN+rVV10", "program": "dft", "energy_above_hull_meV_per_atom": 147, "magnetic_order": "none"}, "notes_on_the_results": {"notes": ["The conductivity isn't settled, since the fitted force constants give imaginary phonons, among them a long sound wave of 4i cm⁻¹ at q = (1/11, 0, −1/7) (in the Brillouin zone of P2_1/c), with 82% of its kinetic energy on Hg and 13% on O, which may be the fit's error or a real instability.", "With the imaginary modes simply left out, phono3py gives 0.49 W/(m K) at 600 K, as a mean over directions, with principal values from 0.34 to 0.56. That is by relaxation times and tunnelling, and without four-phonon scattering. It may be far off, and counts as no value. In our test in DFT, five real crystals with modes of up to 110i cm⁻¹ came out at 0.3 to 1.9 times their measured conductivities.", "A separate calculation of its harmonic spectrum, by frozen waves, found no imaginary mode at its own wavevectors."]}, "run_times": {"this_property": ["Drawing of randomly displaced supercells: 2 s on 4 vCPUs (AMD EPYC).", "r²SCAN+rVV10 single point, 76 runs: from 5 s (80 atoms, 2 k-points) to 26 s (80 atoms, 2×2×2 k-mesh) on 16 vCPUs, summing to 16 min.", "r²SCAN+rVV10 single point, 14 runs: from 21 s (64 atoms, 2 k-points) to 41 s (48 atoms, 4 k-points) on 4 vCPUs (Intel Xeon), summing to 7.7 min.", "r²SCAN DFPT permittivity and Born charges with their ground state (16 atoms, 72 k-points, further k-points of its own for the field's response): 37 s on 16 vCPUs (Intel Xeon).", "phono3py, harmonic phonons, after a fit of force constants to given forces (16 atoms, 495 q-points): 96 s on 16 vCPUs (AMD EPYC).", "phono3py, phonon Boltzmann transport by relaxation times with three-phonon scattering, after a fit of force constants to given forces (16 atoms, 495 q-points): 3.9 min on 16 vCPUs (AMD EPYC).", "Together these used 6.5 vCPU-hours."]}}